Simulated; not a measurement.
{"formula": "NiMn5Cl12", "space_group": "C2/m", "property": "relaxed structure and formation energy", "method": {"name": "r²SCAN+U+rVV10 (U = 2.4 eV on Ni and 1.7 eV on Mn)", "program": "dft", "known_error": "On oxides and halides with a U in our tests, it missed measured formation enthalpies by 0.03 eV per atom and volumes by 2% on average. Its competing phases and elements may have used any of our builds. Put on one zero, their energies agreed within 0.13 meV per atom in nine of ten, but about one magnetic run in fifty ended in another state."}, "notes": ["A learned potential took the relaxation's first steps, and DFT finished it. No distortion of lower symmetry was looked for, except any that an order of spins or orbitals brings, so the crystal may be unstable against one.", "The hull is built from a list of measured and predicted phases of these elements, in the same method. Most of those were relaxed by a learned potential and then loosely by DFT, which in a few left the potential's cell as it was.", "The energies of the metals with a U, and of O₂, F₂ and Cl₂, each have a shift that is fitted to measured formation enthalpies.", "A label such as Mn1 counts that element's sites, in the structure's order.", "The formation energy is relative to Ni's fitted energy, Mn's fitted energy and Cl₂'s fitted energy.", "Our list of phases has no other structure of this formula, so none was compared.", "In our tests on five chlorides and bromides, the gap in r²SCAN with a U was up to 1.5 eV too narrow.", "r²SCAN+U+rVV10 can choose the wrong magnetic order, or give one to a crystal that really has none."], "caution": "Some of these results are doubtful; see the notes after them.", "structure": {"cell": {"a": 6.323, "b": 10.953, "c": 11.805, "beta": 79.72}, "sites": [["Ni", "2a", 0, 0, 0], ["Mn", "2d", 0, 0.5, 0.5], ["Mn", "4g", 0, 0.3333, 0], ["Mn", "4h", 0, 0.1667, 0.5], ["Cl", "4i", 0.2075, 0, 0.3788], ["Cl", "4i", 0.3579, 0, 0.8832], ["Cl", "8j", 0.1206, 0.1595, 0.1168], ["Cl", "8j", 0.2069, 0.3331, 0.3786]], "relaxed_in": "r²SCAN+U+rVV10 (U = 2.4 eV on Ni and 1.7 eV on Mn)", "before_relaxation": {"source": "a guess, made by putting other elements into another crystal's structure, and relaxing or resizing it with learned potentials", "space_group": "C2/m", "cell": {"a": 6.368, "b": 11.04, "c": 13.052, "beta": 90.06}, "sites": [["Ni", "2a", 0, 0, 0], ["Mn", "2d", 0, 0.5, 0.5], ["Mn", "4g", 0, 0.3333, 0], ["Mn", "4h", 0, 0.1665, 0.5], ["Cl", "4i", 0.1663, 0, 0.3937], ["Cl", "4i", 0.3186, 0, 0.8975], ["Cl", "8j", 0.1593, 0.1594, 0.1029], ["Cl", "8j", 0.1664, 0.3333, 0.3934]]}}, "values": {"formation_energy_eV_per_atom": -1.531, "energy_above_hull_meV_per_atom": 5, "band_gap_eV": 2.72, "density_g_per_cm3": 3.13, "volume_Å3_per_atom": 22.35, "magnetic_order": "ferrimagnetic", "kind_of_order_is_decided_in_this_method": false, "net_moment_μB_per_formula_unit": 13.0, "dimensions_of_bonding": 2, "is_polar": false, "nearest_neighbours_Å": {"Ni–Cl": 2.43, "Mn–Cl": 2.53}, "neighbours": {"Ni": "6 Cl at 2.43 Å [NiCl₆ octahedron]", "Mn1, Mn2 and Mn3": "6 Cl at 2.53 to 2.55 Å [MnCl₆ octahedron, angles 83 to 94°]", "Cl1 and Cl4": "3 Mn at 2.53 to 2.54 Å", "Cl2 and Cl3": "1 Ni at 2.43 Å and 2 Mn at 2.55 Å"}, "shortest_distances_of_other_pairs_Å": {"Mn–Mn": 3.65, "Ni–Mn": 3.65}, "lowest_mixture_of_other_formulas": [{"formula": "MnCl2", "space_group": "R-3m", "share_of_atoms": 0.833, "formation_energy_eV_per_atom": -1.635, "structure_is_from": "the Materials Project"}, {"formula": "NiCl2", "space_group": "R-3m", "share_of_atoms": 0.167, "formation_energy_eV_per_atom": -1.039, "structure_is_from": "the Materials Project"}], "energy_above_that_mixture_meV_per_atom": 5}, "notes_on_the_results": {"notes": ["The lowest orders that were compared lie within 1 meV per magnetic atom of each other, so in this method the crystal would order only below about 10 K, if at all, unless other pairs of spins couple more strongly.", "Through its 6 Cl, Ni shares edges with 6 Mn. Through their 6 Cl, Mn1 and Mn3 each share edges with 6 Mn. Through its 6 Cl, Mn2 shares edges with 3 Ni and 3 Mn.", "The strongest bonds, judged by their lengths, form layers, and the shortest contact between those is Cl–Cl at 3.68 Å.", "The magnetic order is undecided, since the lowest states are too close to rank with confidence.", "The gap depends on the order: in r²SCAN+U+rVV10 and on the same k-points, another state, with opposed spins and no net moment, has a gap that is 0.13 eV wider.", "Occupations of the d shells' natural orbitals, out of 1 for each spin, with U = 1.7 eV on Mn and 2.4 eV on Ni: Ni, majority 1.00 × 5 and minority 1.00 × 3, 0.17 × 2; Mn1, majority 1.00 × 5 and minority 0.10 × 2, 0.02 × 3; Mn2, majority 1.00 × 5 and minority 0.10 × 2, 0.02 × 3; Mn3, majority 1.00 × 5 and minority 0.10 × 2, 0.02 × 3.", "Whether the band gap is direct is left open, since the calculated cell is nearly 3 copies of a smaller one, whose bands it folds together."]}, "run_times": {"relaxation_and_ground_state": ["The learned potential PET-OMat, first guess at the structure, which DFT may not use (18 atoms): 13 s on 4 vCPUs (AMD EPYC).", "r²SCAN+U+rVV10 single point, 56 runs (spin-polarised): from 9 s (18 atoms, 32 k-points, light settings) to 27 s (18 atoms, 75 k-points, light settings) on 16 vCPUs (Intel Xeon), summing to 15 min.", "r²SCAN+U+rVV10 relaxation, 7 runs (spin-polarised): from 21 s (18 atoms, 32 k-points, 2 steps) to 70 s (18 atoms, 96 k-points, 3 steps) on 16 vCPUs (Intel Xeon), summing to 4.2 min.", "r²SCAN+U+rVV10 single point with band energies, 2 runs (18 atoms, 96 k-points, spin-polarised): 98 s (bands at 37 k-points) and 1.7 min (bands at 69 k-points) on 16 vCPUs (Intel Xeon).", "Together these used 6.0 vCPU-hours."]}}